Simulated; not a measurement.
{"formula": "HfZrO4", "space_group": "Cmmm", "property": "point defect", "of": {"defect": "Ti on Zr's site"}, "method": {"name": "r²SCAN supercell at one k-point, searched from several starting structures in PBEsol, corrected for its size, and set against HSE06's band edges, with the energies of the states that are stable or nearly so from a larger supercell of 144 atoms", "program": "VASP 6.6.1, with our DFT code for the band edges and the permittivity, and pydefect 0.10.1 for the correction", "known_error": "Twenty-nine levels of Ti to Cu, nearly all in tetrahedral semiconductors, were 0.2 eV from measured ones on average, but both in gaps of over 3.5 eV were 0.8 too high, and localised holes were up to 0.8 eV too deep; formation energies were 0.5 eV off for Schottky and Frenkel pairs, nearly all in halides, and a like calculation of neutral oxygen vacancies was 0.8 eV off; those tests had no larger supercell. This method failed a later check on 3d metals on a host atom's site, though it would have passed without the cases in Ge. It missed 8 of 35 measured levels, and we allowed at most a fifth. With each missed one put at a band edge, it was off by 19% of the gap on average, and a guess of mid-gap by 23%. That leaves out 10 more, which it hadn't been run for. Of the 19 in hosts other than Ge it missed 1, and was off by 10%, against that guess's 24%."}, "notes": ["Charges from +2 to −2 were calculated, in a supercell of 72 atoms whose images lie 9.7 Å apart. There, at one mean-value k-point, away from Γ, VASP relaxed 23 defect structures with PBEsol, and then, with r²SCAN, the best at each charge that the defect held. A relaxation stops, often at its first step in the second functional, once it is predicted to gain under 4 meV more in the first or 8 meV in the second, and that gain is counted. One that runs out of steps may have up to 50 meV left. The size correction (after Kumagai and Oba) uses a static permittivity of 27 to 32 by axis.", "Where Ti has a partly filled d or f shell, its levels are less sure, since r²SCAN misplaces such a shell.", "The remaining notes are on the crystal's structure and ground state.", "The gap in r²SCAN is typically 20 to 30% too narrow, by our tests."], "caution": "Some of these results are doubtful; see the notes after them.", "values": {"host_band_gap_eV": 5.3, "stable_charges": [2, 1, 0, -1, -2], "transition_levels": [{"charges": "+2/+1", "above_valence_band_eV": null, "below_conduction_band_eV": null}, {"charges": "+1/0", "above_valence_band_eV": 0.6, "below_conduction_band_eV": 4.69, "kind": "hole localised at the defect"}, {"charges": "0/-1", "above_valence_band_eV": 3.84, "below_conduction_band_eV": 1.45}, {"charges": "-1/-2", "above_valence_band_eV": 4.89, "below_conduction_band_eV": 0.4}], "formation_energy_with_fermi_level_at_valence_band_top_eV": {"+2": -0.3, "+1": -0.28, "0": 0.32, "-1": 4.16, "-2": 9.06}, "formation_energy_with_fermi_level_in_mid_gap_eV": 0.32, "growth_for_these_energies": {"favours_the_defect": "most", "chemical_potentials_from_elements_at_0_K_eV": {"Ti": -1.95, "Zr": -3.2}, "in_equilibrium_with": ["the phases into which the crystal would decompose, in its place", "solid ZrO₂ from the Materials Project", "solid TiO₂ from the Materials Project"]}, "unpaired_electrons": {"+2": 0, "+1": 1, "0": 0, "-1": 1, "-2": 2}, "capture_of_a_carrier": {"charge_before": -1, "captures": "hole", "zero_phonon_line_eV": 3.84, "relaxation_energy_eV": 1.1, "mean_phonon_energy_meV": 74, "huang_rhys_factor": 14.9, "classical_barrier_to_nonradiative_capture_eV": 1.7, "emission_peak_if_radiative_eV": 2.74, "emission_width_at_300_K_eV": 0.71}}, "structure": {"cell": {"a": 6.856, "b": 6.871, "c": 3.238}, "sites": [["Hf", "2a", 0, 0, 0], ["Zr", "2c", 0.5, 0, 0.5], ["O", "4g", 0.3043, 0, 0], ["O", "4j", 0, 0.1935, 0.5]], "relaxed_in": "r²SCAN", "starting_structure": "a calculated one from the Materials Project"}, "ground_state": {"method": "r²SCAN", "program": "our DFT code", "energy_above_hull_meV_per_atom": 52, "magnetic_order": "none"}, "notes_on_the_results": {"notes": ["Aligned by the mean electrostatic potential, HSE06's valence-band top lies 0.70 eV below r²SCAN's, and its conduction-band bottom 0.43 eV above r²SCAN's, whose gap is 4.17 eV with the supercell's settings. These values leave out spin–orbit coupling, which hardly changes the ground state's gap. Unless it is said below, a deep level stays put while those edges move, so its depth changes by that edge's shift.", "With r²SCAN, VASP also relaxed the states that are stable or nearly so in a larger supercell, of 144 atoms whose images lie 13.7 Å apart, and corrected them likewise. That changed their energies by +0.07 eV at +2, −0.04 eV at +1 with the hole trapped, −0.03 eV at 0, −0.05 eV at −1 and −0.06 eV at −2. The results include those changes, while the structures, the relaxation that follows a capture and any other state's energy are the first cell's. Counting from the valence-band top, the first cell alone gave (+2/+1) unsettled at 0.13 eV; (+1/0) at 0.59 eV; (0/−1) at 3.86 eV; (−1/−2) at 4.90 eV.", "The level (+2/+1) isn't settled, since if the localised hole comes out too deep, it comes out too near the valence band. The crossing (+2/0) doesn't depend on that, and lies 0.31 eV above the valence-band top. At the level (+1/0) the hole is localised on a single O (one with 2 Hf and 1 Ti neighbours). Its energy is taken from the orbital that it empties, in the distorted cell with that orbital filled, since r²SCAN would spread it out, and moves with the valence-band top from r²SCAN to HSE06.", "At a charge of 0, it has 6 O at 1.98 to 2.06 Å, where Zr had 6 O at 2.10 Å. At a charge of −1, with one unpaired electron and 90% of the atoms' spin on one Ti, it has 6 O at 2.06 to 2.13 Å, where Zr had 6 O at 2.10 Å. At a charge of +2, it has 6 O at 1.86 to 2.13 Å, where Zr had 6 O at 2.10 Å, and lies 0.3 Å off the site, and one O atom has moved 1.0 Å off its site, and two O have formed a bond of 1.51 Å. At a charge of −2, with two unpaired electrons and 82% of the atoms' spin on one Ti, it has 6 O at 2.14 to 2.20 Å, where Zr had 6 O at 2.10 Å. At a charge of +1 the defect has the localised hole. 75% of its orbital is on one O. The O's bond to Ti, of 2.00 Å, lengthens by 0.24 Å, and its 2 bonds to Hf, of 2.12 Å, lengthen by 0.11 Å.", "These energies put the crystal 52 meV per atom above its competing phases of other formulas, so it is taken as level with them, which narrows the chemical potentials' range or fixes them.", "At a charge of −1 the defect can capture a hole from the valence-band top, which frees 3.84 eV. The atoms then move, by 1.3 amu^½ Å in mass-weighted distance, and give 1.10 eV to phonons, so the emission peaks at 2.74 eV. Of that relaxation, 0.35 eV is the correction for the cell's size, mostly for the ions' polarisation beyond it. The motion and its forces are only those within the cell. By the forces that set off that motion, the phonons' mean energy is 74 meV, and so the Huang–Rhys factor is 15. That makes the band 0.67 eV wide at half its height in the cold, and 0.71 eV at 300 K. The two states' parabolas cross 1.7 eV up, which is the classical barrier to capture without light. Any error in HSE06's gap passes into these energies. Stiff modes rule the phonons' mean energy, so the Huang–Rhys factor is a lower bound. This isn't the light of a transition within Ti's own d or f shells, which wasn't calculated. The hole is taken from its band's edge, though by this method it first traps itself in this crystal, by 0.34 eV, which would lower the zero-phonon line by as much. In our tests in GaN, this method's emission peaks were 0.15 to 0.9 eV too low.", "By this method a hole also traps itself in the perfect crystal, by 0.34 eV, so no more than the rest of its depth binds it to the defect.", "These numbers aren't settled, and are only for information. Counted from the valence-band top, the runs put the level (+2/+1) at 0.02 eV.", "O₂ is taken as no richer than at 1000 K and 1 bar, and all else is at 0 K. With the Fermi level less than 0.28 eV above the valence-band top, or less than 1.13 eV below the conduction-band bottom, its energy is below zero, so it would form until it had pushed the Fermi level back. No growth is in equilibrium with so unstable a crystal. Its own atoms' chemical potentials are on average 0.05 eV higher than those that are used, and one element's may be many times that, which would shift the formation energies, but not the levels.", "The level (−1/−2) lies inside r²SCAN's own conduction band, and would leave the gap if it moved with that edge to HSE06's. By this method, the last electron at a charge of −2 is bound hardly more deeply, if at all, than one that traps itself in the perfect crystal, which gains 0.37 eV with its self-interaction avoided. So it may belong or pass to the host, and that charge may not be stable. The charge +1 is stable by only 0.29 eV, which is within this method's error, so it may not be stable at all. Each charge's spin was chosen at a k-point that splits degenerate levels, and in PBEsol unless another came close there, so a higher one may be the true one. An electron that might trap itself beside it wasn't sought. This Ti has no valence electron left to give once the defect's charge is 0, so at +2 the further holes are on the host's atoms. Only the nearest neighbours are listed, so longer bonds may be left out. HSE06 often makes so wide a gap too narrow, by a few tenths of an eV or, in the widest, by over 2 eV, so levels may lie further from one edge or both than is given, and one just inside the true gap may be missed. The edges' error also passes into the formation energies of charged states, and of those with a shallow or localised carrier.", "The functionals r²SCAN, HSE06 and DD-RSH-CAM agree that this defect can turn positive (a donor level) or negative (an acceptor level), but not on its charges: in r²SCAN and DD-RSH-CAM it is stable at a charge of +2, +1, 0, −1 and −2; in HSE06 at +2, 0, −1 and −2. A level counts here however deep it is, and needn't dope the crystal. Further charges may be stable in HSE06. Of the levels that can be compared, (0/−1) differs most: r²SCAN, HSE06 and DD-RSH-CAM put it 72%, 65% and 59% of the way up their gaps, and differ by 13% of the gap. Levels that aren't settled in r²SCAN are left out of this comparison, and the functionals may differ more on those. These results aren't independent: each hybrid starts from r²SCAN's structures and spins and tries no other charge, and r²SCAN takes HSE06's band edges.", "Across a series of dopants on Zr's site in this crystal, r²SCAN, HSE06 and DD-RSH-CAM agree on the trend of the levels that all three give as values. Among 10 dopants, 11 pairs of those levels have the same charges and lie at least 5% of the gap apart in some functional, and all three put 11 of these pairs in the same order. That leaves out any level that one of them doesn't settle, on which they may agree less. On whether a dopant can turn positive, negative, both or neither anywhere in the gap, they agree for 6 of the 8 whose stable charges all three give.", "The remaining notes are on the crystal's structure and ground state.", "Another structure of this formula, one from the Materials Project in space group I4_1md, lies 15 meV per atom below the crystal."]}, "run_times": {"this_property": ["Our DFT code, r²SCAN single point (6 atoms, 128 k-points): 6 s on 4 vCPUs (AMD EPYC).", "Our DFT code, HSE06 single point (6 atoms, 64 k-points): 6 s on 16 vCPUs (AMD EPYC).", "Our DFT code, r²SCAN single point with band energies (6 atoms, 216 k-points, bands at 4 k-points): 4 s on 4 vCPUs (AMD EPYC).", "Our DFT code, r²SCAN DFPT Γ-point phonons, permittivity and Born charges with their ground state (6 atoms, 128 k-points, further k-points of its own for the field's response): 28 s on 4 vCPUs (AMD EPYC).", "pydefect, finite-size charge corrections, 32 runs: 2 to 4 s each on 4 vCPUs, summing to 92 s.", "Its runs, timed or not, include those on the perfect crystal, and any on an element, but not those behind its hull of competing phases."]}}